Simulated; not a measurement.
{"material": "amorphous Si₃₉Al₃₆B₂₅ oxide", "nominal_atomic_percent": {"Al": 13.36, "B": 9.28, "O": 62.89, "Si": 14.47}, "how_its_cells_were_made": "The learned potential PET-MAD-S 1.6 cooled 6 melts of about 98 atoms (starting temperature 4200 to 4500 K) at 110 to 120 K/ps, with its pressure corrected to DFT's, to 45% of their starting temperature, and then to 300 K in a few ps. VASP, in r²SCAN+rVV10 without spin, then relaxed each glass's atoms and volume at 0 K. Springs kept the hot anions from pairing. So fast a quench leaves more disorder than a real glass has, and the composition may really crystallise or unmix.", "cell": "Number 4 of 6. One cell's values scatter about the glass's.", "atoms_in_the_cell": {"Al": 13, "B": 9, "O": 61, "Si": 14}, "structure": {"method": "A learned potential's quench, last relaxed in r²SCAN+rVV10 by our DFT code.", "cubic_cell_side_angstrom": 11.128, "positions_angstrom": {"Al": [[6.12, 6.1, 4.72], [8.56, 8.65, 0.97], [4.14, 6.73, 6.92], [8.45, 6.41, 9.32], [6.04, 8.75, 6.4], [1.73, 4.24, 7.57], [7.74, 3.83, 5.0], [2.53, 4.48, 0.32], [4.76, 5.97, 0.27], [9.31, 6.73, 3.81], [9.56, 4.47, 7.55], [10.87, 3.01, 5.7], [0.44, 9.0, 2.39]], "B": [[10.66, 4.25, 3.07], [10.44, 7.85, 11.04], [7.27, 10.12, 9.93], [1.4, 7.04, 7.09], [8.31, 3.83, 9.97], [2.25, 10.93, 2.96], [7.26, 7.94, 2.85], [8.17, 6.65, 6.12], [6.38, 10.26, 2.73]], "O": [[0.02, 1.35, 5.44], [2.07, 5.68, 3.47], [8.43, 7.34, 2.36], [6.81, 0.33, 3.12], [8.1, 5.73, 4.87], [6.32, 7.4, 3.54], [9.12, 7.67, 5.42], [10.77, 9.88, 5.92], [5.62, 3.34, 8.81], [5.11, 9.88, 2.68], [4.94, 2.84, 2.18], [8.94, 2.97, 10.83], [2.43, 3.16, 1.37], [3.0, 0.92, 2.64], [1.3, 6.01, 8.16], [6.32, 4.43, 3.88], [2.79, 10.0, 3.84], [7.78, 9.78, 11.12], [9.12, 0.56, 6.82], [0.22, 7.37, 6.49], [6.78, 1.43, 7.51], [0.09, 3.65, 7.38], [10.39, 8.78, 0.98], [2.57, 7.49, 6.78], [8.67, 6.05, 7.31], [0.38, 7.42, 10.32], [8.88, 1.29, 1.86], [9.33, 3.77, 5.91], [1.02, 10.63, 2.45], [5.02, 8.11, 7.77], [5.75, 5.35, 1.5], [6.87, 7.21, 6.13], [1.16, 4.87, 10.49], [2.04, 4.56, 5.92], [3.77, 7.69, 3.13], [10.77, 8.21, 3.83], [4.58, 6.09, 5.42], [0.44, 3.72, 4.09], [9.17, 7.43, 10.77], [8.03, 10.87, 9.07], [3.05, 3.21, 3.92], [7.5, 3.5, 1.76], [3.15, 5.98, 1.14], [8.3, 3.42, 8.55], [7.1, 10.04, 6.7], [7.77, 5.02, 10.2], [9.23, 11.09, 4.18], [8.13, 2.36, 4.17], [4.86, 9.08, 5.2], [5.02, 7.35, 10.44], [1.47, 7.74, 1.89], [4.07, 4.54, 10.51], [10.33, 5.51, 3.24], [5.99, 9.73, 9.57], [7.37, 9.27, 2.42], [2.89, 3.38, 8.49], [10.09, 5.48, 9.12], [4.25, 5.55, 8.15], [10.21, 3.47, 2.06], [6.73, 3.85, 6.44], [7.24, 7.57, 9.01]], "Si": [[4.15, 9.13, 3.78], [6.8, 3.01, 7.77], [0.43, 5.95, 9.6], [2.04, 4.36, 4.35], [6.08, 4.02, 2.32], [4.23, 4.16, 8.91], [5.78, 8.14, 9.26], [10.07, 0.19, 5.58], [2.61, 6.82, 2.45], [10.61, 8.37, 5.46], [8.28, 1.01, 3.35], [7.72, 0.12, 7.52], [8.89, 2.83, 1.33], [3.37, 2.48, 2.49]]}}, "density": {"method": "The volume that VASP's r²SCAN+rVV10 gave after the learned potential's quench.", "known_error": "It was 4% from the measured density (root mean square) in 45 oxide glasses and dense films.", "caution": "Some of these results are doubtful; see the notes after them.", "g_per_cm3": 2.19, "notes_on_the_results": {"caution": ["In this cell, 9.8% of the volume lies over 2.2 Å from any atom, where another cell of this glass has 2%. Such holes can put the density, the conductivity and the dielectric constants far under a dense film's."]}}, "thermal_conductivity": {"method": "Calculated by the harmonic theory of Allen and Feldman, in r²SCAN+rVV10 without spin, by our plane-wave PAW DFT code. That relaxed the cell's atoms again at its volume, to 0.003 eV/Å, and found its force constants by perturbation theory, at 500 eV and Γ. They were interpolated to 4×4×4 wavevectors, with the long-ranged forces of the Born charges. A mode's diffusivity sums its couplings to the others by the heat flux, and we gave that sum's delta function a Gaussian's standard deviation of 1.7 meV, which is four spacings of the lower half of the modes. The modes have Bose–Einstein statistics, and the structure is frozen at every temperature. Anharmonicity, the long free paths of sound waves, any electrons' heat and a film's interfaces are left out.", "known_error": "It usually reads low, and it failed its check on films. For about 55 bulk oxide glasses at room temperature, it gave a median 0.8 of the measured value, and 0.65 to 1.1 for eight in ten. About a quarter of those were measured as diffusivities, which we multiplied by our own heat capacities. For 19 oxide and nitride films the median was 0.8 too, but that range was 0.5 to 1.6, and it predicted the changes between one laboratory's films no better than assuming none. In–Zn and In–Ga–Zn oxides read 0.45 to 0.75, and no oxide of Hf or Zr could be checked. Other temperatures are nearly unchecked, and the cold values can be much lower still, as Si₃N₄'s was at 100 K.", "at_300_k_w_per_m_k": 0.823, "along_x_y_and_z_at_300_k_w_per_m_k": [0.792, 0.78, 0.896], "by_temperature_w_per_m_k": {"100 K": 0.387, "150 K": 0.554, "200 K": 0.673, "250 K": 0.759, "300 K": 0.823, "400 K": 0.909, "500 K": 0.962, "600 K": 0.997}}, "dielectric_response": {"method": "Perturbation theory in r²SCAN+rVV10 by our DFT code, on a shifted 2×2×2 mesh, with the ions' part from the harmonic modes at Γ. One soft mode can dominate that part in a cell.", "known_error": "These weren't themselves checked against measurements. In 356 oxide cells both constants were a median 2% above those of a method in VASP, whose static constant erred by about 25% against measured oxides. That one was 1.6 to 1.8 times too high for five of nine films with much La or Zr, and only 0.4 to 0.6 of the four highest measured constants, those of Nb₂O₅, SrTa₂O₆, LaLuO₃ and a bismuth borate.", "electronic_dielectric_constant": 2.19, "static_dielectric_constant": 4.75, "mean_born_charges_e": {"Al": 2.67, "B": 2.16, "O": -1.62, "Si": 3.19}}, "run_times": ["r²SCAN+rVV10 relaxation, perturbation theory with a field and Allen–Feldman sums in our DFT code (97 atoms): 607 s on 16 vCPUs (AMD EPYC)."]}